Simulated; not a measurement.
{"step": "MoCp(CO)2(NO)* → Mo(cyclo[CCHCHCHCH])(CO)2(NO)* + H*", "covered_by": "H*, 8 in the cell, or 4.6 a nm²", "abbreviations": {"Cp": "cyclopentadienyl, C5H5"}, "face": "Mo(110)", "about": "Part of a network of reactions for the thermal atomic layer deposition of Mo on itself. The slab was cut from the crystal at rev-vdW-DF2's lattice (a = 3.149 Å), and is 6.7 Å thick, with its lowest 50% of atoms held. In rev-vdW-DF2's tests of this slab with Cl, CO and an adatom, a finer k-mesh than the energies' moved an energy of adsorption by up to 0.03 eV (1.5%), a wider cell (where the site was the same) by 0.02 eV (0.8%), and more held layers by 0.02 eV (0.9%), where the percentages are of those energies' mean size. ", "method": "Plane-wave PAW DFT in our DFT code. rev-vdW-DF2 made the structures and vibrations, from starts that learned potentials proposed, and r²SCAN+rVV10, optB88-vdW and RPBE are single points on those structures. optB88-vdW is close kin to rev-vdW-DF2, so their agreement shows little. RPBE has no dispersion, so it binds large fragments too weakly, to the slab and to each other. A star marks what is adsorbed. Energies are electronic, with no zero-point energy unless they say so. PET-MAD ran with D3 dispersion. The slab is Mo100, with its lowest 50 atoms held, in a cell of 1.75 nm² by 25 Å, with a dipole correction. Its k-mesh is 2×2 shifted for structures and 3×3 for energies, which are extrapolated from a Gaussian smearing of 0.2 eV. Each energy had a search for lower electronic states. rev-vdW-DF2's also tested for a magnet, and the other methods have spin only where it found one. In a bond or a structure the slab's atoms are marked (s) and the layer's (l), and z is from the slab's highest atom under the layer alone. Atoms count as bonded within 1.22 times the sum of their covalent radii plus 0.1 Å, and hollows of different stacking aren't told apart. Wavenumbers are with the slab held still, so by the reduced mass the stretch of a bond to one of its atoms is too low, by up to about half where that atom is much the lighter. The layer is held still too, so the stretch of a heavy atom's bond to one of its light atoms can be several times too low. The layer's copies are spectators, and whatever the equation names is added to them. Every structure has that same count, which stay whole on the slab but are arranged anew, and its energy is taken against the layer alone, as its own search arranged it, which needn't be the lowest way. What is added can squeeze the spectators into the rest of a small cell, which can cost more than on a wide face at this coverage. Only a metal atom that is added, bare or in a complex, may bond to spectators, and not if one of its ligands is their like. Any other bond to one counts as another species, and so as another step. Whether such a layer would form, or last at a process's temperature, isn't tested here. Each reactant and product is at its lowest found, in a cell of its own with the whole layer. But MoCp(CO)2(NO)* was sought by landing the free molecule, so a lower form may lie behind a barrier. A path may pass through such a form, and the values still count from the given one.", "the_layer_alone_in_rev-vdW-DF2": {"copies_by_their_bonds": {"H to 3 Mo": 8}}, "search": "The learned potential PET-MAD began 18 scans and 40 guesses with the bonds half made, tried tops in 80 further arrangements of the spectators, and refined the lowest. DFT tried 3 of its lowest paths, and a lower one may exist. Moves between sites, of the spectators too, are taken to be faster than the step.", "known_errors": ["Against 15 barriers of small molecules on Ru, Rh, Ir and NiAl, derived from measurements (three are those of functionals that match molecular beams, one of them RPBE), the mean absolute error was 0.41 eV (46% of the mean size) in rev-vdW-DF2, 0.50 (55%) in r²SCAN+rVV10, 0.35 (39%) in optB88-vdW and 0.16 (18%) in RPBE. On average rev-vdW-DF2 put the 7 from the gas 0.56 eV (77%) too low, the 5 splittings on the surface 0.29 eV (31%) too low and the 3 recombinations 0.28 eV (22%) too high. In rev-vdW-DF2, 29 differences between them of over 0.2 eV (0.87 on average) were 58% off, and 86% had the right sign. So rev-vdW-DF2 missed our pass mark (0.2 eV and 25%, with differences under 50% off and 85% right in sign). RPBE met it. Trends between faces are barely tested. No measured case had a halogen, a precursor or a large ligand, or was on Mo or a silicide.", "In all 26 whole reactions that were checked against tabulated enthalpies (of metal halides, carbonyls and RuO₄), all four methods put the way from the gaseous precursor to the film too far uphill, by a mean 1.6 to 1.9 eV a molecule (47% to 57% of the mean size). Their spread doesn't show this error, and how it's shared among the steps is unknown.", "That check is of clean faces. Among spectators only two values were checked, water's binding among O on Ru and CO's barrier to burning among O on Rh (with 0.44 of a layer, against the measured 0.5), and the mean absolute error was 0.18 eV (20% of the mean size) in rev-vdW-DF2, 0.33 (37%) in r²SCAN+rVV10, 0.18 (21%) in optB88-vdW and 0.27 (30%) in RPBE. These are too few for a pass.", "A lower arrangement may exist. A fragment that is no step's reactant has seldom had such a start.", "Of 161 random states and tops on covered faces, a search twice as long from another seed found one lower by over 0.1 eV for 29 (18%), by 1.12 eV at most, and only a higher one for 25. It found one for 1 of the 2 that had none.", "In 14 random cases with no spin in the narrower cells, VASP's r²SCAN+rVV10 gave the saddles' heights over their two ends within 0.008 eV of this program's on average (1.0% of their mean size), and 0.04 eV at worst."], "outcome": "The top is a saddle that was converged on DFT's forces, with a negative curvature along its mode. DFT relaxations from its two sides gave the structures before and after it. Those could stop at 0.05 eV/Å, so either may be a shelf and no true minimum.", "top_above_the_reactants_eV": {"covered": {"rev-vdW-DF2": 1.54, "r²SCAN+rVV10": 1.59, "optB88-vdW": 1.53, "RPBE": 1.51, "range": "0.08 eV, 5% of their mean size (0.06 eV without RPBE)"}, "clean": {"rev-vdW-DF2": 2.0, "r²SCAN+rVV10": 2.06, "optB88-vdW": 2.04, "RPBE": 2.31}}, "top_above_the_free_molecule_eV": {"covered": {"rev-vdW-DF2": -4.54, "r²SCAN+rVV10": -5.15, "optB88-vdW": -4.36, "RPBE": -1.91, "range": "3.24 eV, 81% of their mean size (0.79 eV without RPBE)", "signs": "agree"}, "clean": {"rev-vdW-DF2": -4.14, "r²SCAN+rVV10": -4.71, "optB88-vdW": -3.92, "RPBE": -1.19}}, "rise_of_the_top_from_the_clean_face_eV": {"rev-vdW-DF2": -0.41, "r²SCAN+rVV10": -0.44, "optB88-vdW": -0.44, "RPBE": -0.71, "range": "0.30 eV, 60% of their mean size (0.03 eV without RPBE)", "signs": "agree"}, "entrance": "PET-MAD pressed the molecule through the layer onto the slab and lifted it off in several ways, and DFT relaxed only the highest point of the lowest one or two, with the height of its centre held and springs that keep its bonds from stretching far, which can raise it. A point whose layer then moved by over 0.8 Å is passed over, so the easiest way in may be lower. It lay 3.6 Å from the slab, and at -0.38 eV against the free molecule in rev-vdW-DF2. So no clear barrier over the gas was seen, but the potential may hide one further in.", "rates": {"about": "By transition-state theory, at kT/h over the highest in free energy of the top and the two sides, with no tunnelling, diffusion or count of equivalent paths. Where two fragments meet, a constant is per site, and is to be multiplied by both coverages. The adsorbate's atoms vibrate harmonically on a rigid slab, with imaginary modes and those under 50 cm⁻¹ raised to that, which understates the entropy of what is loosely bound. They leave out the layer's own vibrations and the entropy of its arrangements. The products apart have no energy here, so no rise to them is counted.", "°C": [200, 300, 400], "forward": {"rev-vdW-DF2_zero_point_change_to_the_top_eV": -0.19, "rev-vdW-DF2_prefactor_over_the_top_at_300_°C_per_s": "2.3e+13", "log10_rate_constant_per_s": {"rev-vdW-DF2": [-1.1, 1.5, 3.4], "r²SCAN+rVV10": [-1.6, 1.1, 3.0], "optB88-vdW": [-1.0, 1.6, 3.5], "RPBE": [-0.8, 1.8, 3.6], "range": [0.8, 0.7, 0.6], "range_without_RPBE": [0.6, 0.5, 0.5]}}, "from_the_gas": {"about": "Of an ideal gas that is trapped at every collision, and then either leaves or takes this step, on 15 sites a nm². It assumes a free way to where the path begins, which may be a ready hole in the layer, so the real chance may be orders of magnitude lower.", "collisions_per_site_and_s_at_10_Pa": [5100.0, 4700.0, 4300.0], "log10_chance_per_collision_if_the_way_in_is_free": {"rev-vdW-DF2": [0.0, 0.0, 0.0], "r²SCAN+rVV10": [0.0, 0.0, 0.0], "optB88-vdW": [0.0, 0.0, 0.0], "RPBE": [0.0, 0.0, 0.0], "range": [0.0, 0.0, 0.0], "range_without_RPBE": [0.0, 0.0, 0.0]}}}, "in_rev-vdW-DF2": {"apart": {"MoCp(CO)2(NO)*": "Mo to 3 Mo; C to 3 Mo (×2); O to 1 Mo; O to 2 Mo (×2); N to 3 Mo", "H*": "H to 3 Mo"}, "along_the_path": {"before": {"eV_against_the_top_on_the_structures_mesh": -0.33, "parting_C2–H3_Å": 1.1, "bonded": "Mo to 4 Mo; C to 3 Mo; O to 2 Mo (×2); N to 3 Mo"}, "top": {"eV_against_the_top_on_the_structures_mesh": 0.0, "parting_C2–H3_Å": 1.49, "bonded": "Mo to 4 Mo; C to 1 Mo; H to 1 Mo; C to 3 Mo; O to 2 Mo (×2); N to 3 Mo"}, "after": {"eV_against_the_top_on_the_structures_mesh": -0.53, "parting_C2–H3_Å": 2.38, "bonded": "Mo to 4 Mo; C to 1 Mo; H to 3 Mo; C to 3 Mo; O to 2 Mo (×2); N to 3 Mo"}}, "at_the_top": {"bonds_to_the_slab_Å": {"Mo1–Mo(s)": [2.63, 3.12, 3.15, 3.35], "C2–Mo(s)": [2.22], "H3–Mo(s)": [1.9], "C12–Mo(s)": [2.06, 2.37, 2.39], "O13–Mo(s)": [2.12, 2.34], "N16–Mo(s)": [2.01, 2.17, 2.52], "O17–Mo(s)": [2.07, 2.33]}, "own_bonds_Å": {"Mo1–C2": 2.28, "Mo1–C4": 2.33, "C2–C4": 1.46, "Mo1–C6": 2.34, "C4–C6": 1.42, "Mo1–C8": 2.35, "C6–C8": 1.45, "Mo1–C10": 2.35, "C2–C10": 1.44, "C8–C10": 1.41, "Mo1–C12": 2.15, "C12–O13": 1.36, "Mo1–C14": 2.0, "C14–O15": 1.16, "Mo1–N16": 2.11, "N16–O17": 1.48}, "bader_charge_e": -2.51, "bader_charges_e": {"Mo1": 1.23, "C2": -0.39, "C4": -0.13, "C6": -0.12, "C8": -0.12, "C10": -0.11, "C12": -0.22, "O13": -1.07, "C14": 0.84, "O15": -1.1, "N16": -0.78, "O17": -0.7}, "work_function_eV": {"the_layer_alone": 4.85, "with_it": 4.45}, "wavenumbers_cm-1": "1033i 55 64 68 99 122 149 154 220 237 260 293 305 321 336 347 380 405 423 434 449 457 470 510 566 581 608 629 665 792 801 817 825 867 883 980 1026 1027 1041 1092 1166 1268 1320 1363 1384 1395 1967 3093 3107 3138 3149", "to_the_nearest_spectators_Å": ["O17–H(l) 2.70", "O17–H(l) 3.21", "O13–H(l) 3.23"], "structure_Å": "Mo1 0.00 0.00 2.31; C2 -1.49 -1.73 2.30; H3 -2.41 -2.51 1.44; C4 -0.32 -2.19 3.05; H5 0.34 -2.99 2.73; C6 -0.16 -1.38 4.19; H7 0.62 -1.47 4.94; C8 -1.27 -0.45 4.23; H9 -1.45 0.29 5.01; C10 -2.09 -0.71 3.12; H11 -3.00 -0.16 2.84; C12 1.94 -0.30 1.43; O13 3.26 -0.16 1.74; C14 1.16 1.20 3.42; O15 1.85 1.83 4.09; N16 -0.99 1.60 1.34; O17 -1.38 2.99 1.65; Mo(s) -1.36 -1.71 0.08; Mo(s) -2.23 0.84 -0.04; Mo(s) 1.35 -1.63 -0.02; Mo(s) 0.61 1.07 -0.01; Mo(s) 3.27 1.04 -0.01; Mo(s) 4.14 -1.53 0.06; Mo(s) -0.28 3.61 0.00; Mo(s) -3.03 3.53 0.10; H(l) -2.72 5.27 1.10; H(l) -4.52 2.62 1.12; H(l) 5.44 -2.47 1.15"}}, "doubts": ["Some of these results are doubtful; see the notes after them."], "notes_on_the_results": {"doubts": ["In rev-vdW-DF2 2 of 4 starts of MoCp(CO)2(NO)* on the clean face didn't stay as they were. The lowest of those became MoCpN(CO)2* + O*, 3.82 eV below the given state, which may be short-lived.", "On PET-MAD 39 of 112 starts of MoCp(CO)2(NO)* on the clean face broke up, so it may split as it lands. Its state is only the lowest that stayed whole."]}, "run_times": ["a search for a fragment's layers with the learned potential PET-MAD (142 atoms): 2,122 s on 16 vCPUs (AMD EPYC).", "anneals by molecular dynamics, and relaxations with a learned potential, and not DFT (108 atoms): 107 s on one shared H100.", "relaxations with a learned potential, and not DFT (108 atoms): 2 s on one shared H100.", "rev-vdW-DF2 relaxation of a slab in our DFT code, 4 runs (108 atoms): 71 to 119 s each on 16 vCPUs (AMD EPYC).", "rev-vdW-DF2 single point on a slab in our DFT code, with a search for lower electronic states, 3 runs (108 to 125 atoms): 48 to 605 s each on 16 vCPUs (AMD EPYC).", "a search for a fragment's poses with the learned potential PET-MAD (117 atoms): 1,291 s on 16 vCPUs (AMD EPYC).", "a search for a step's saddles with the learned potential PET-MAD, 2 runs (117 to 125 atoms): 2,084 to 2,577 s each on 16 vCPUs (AMD EPYC, Intel Xeon).", "a search for a fragment's poses among spectators with the learned potential PET-MAD (125 atoms): 1,042 s on 16 vCPUs (AMD EPYC).", "rev-vdW-DF2 search for a saddle and its ends in our DFT code, with the learned potential PET-MAD choosing the steps (125 atoms): 3,476 s on 16 vCPUs (Intel Xeon).", "a run of our DFT code that needed more memory (108 atoms): 444 s on 16 vCPUs (AMD EPYC).", "rev-vdW-DF2 single point on a slab in our DFT code, with a search for lower electronic states (108 atoms): 205 s on 32 vCPUs (AMD EPYC).", "r²SCAN+rVV10 single point on a slab in our DFT code, with a search for lower electronic states, 2 runs (108 to 125 atoms): 216 to 547 s each on 16 vCPUs (AMD EPYC, Intel Xeon).", "optB88-vdW single point on a slab in our DFT code, with a search for lower electronic states, 2 runs (108 to 125 atoms): 85 to 123 s each on 16 vCPUs (AMD EPYC).", "RPBE single point on a slab in our DFT code, with a search for lower electronic states, 2 runs (108 to 125 atoms): 67 to 164 s each on 16 vCPUs (AMD EPYC, Intel Xeon).", "rev-vdW-DF2 force constants of an adsorbate by finite differences in our DFT code, 3 runs (125 atoms): 1,209 to 1,645 s each on 16 vCPUs (AMD EPYC, Intel Xeon)."]}